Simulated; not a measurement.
{"formula": "InAlSe2", "space_group": "Cm", "property": "effective masses", "method": {"name": "r²SCAN+rVV10 without spin–orbit coupling or phonons, as the bare bands' conductivity masses, averaged over each edge's carriers at 300 K", "program": "The DFT code and BoltzTraP2 26.3.1", "known_error": "In our tests against HSE06 with spin–orbit coupling, r²SCAN's mean masses were 8% off for the electrons of 12 semiconductors and 13% off for the holes of nine, which were mostly too light."}, "notes": ["A carrier's mass is the harmonic mean over directions.", "The distance to the next band is the least at one k-point, among the states within 0.1 eV of the edge.", "Spin–orbit coupling on its heavy atoms can change the masses markedly.", "Coordinates of k are in the reciprocal axes of the conventional cell."], "caution": "The crystal's structure or ground state is in some doubt; see the notes after the results.", "structure": {"cell": {"a": 17.394, "b": 3.88, "c": 6.425, "beta": 100.97}, "sites": [["In", "2a", 0, 0, 0], ["In", "2a", 0.3792, 0, 0.6662], ["Al", "2a", 0.6186, 0, 0.5983], ["Al", "2a", 0.7558, 0, 0.1714], ["Se", "2a", 0.0427, 0, 0.4647], ["Se", "2a", 0.33, 0, 0.1099], ["Se", "2a", 0.6241, 0, 0.9761], ["Se", "2a", 0.7498, 0, 0.5423]], "relaxed_in": "r²SCAN+rVV10", "starting_structure": "a calculated one from the Alexandria database"}, "values": {"electron_mass_mₑ": 0.57, "electron_masses_by_direction_mₑ": {"at 3° from the normal to the bc plane": 0.4, "along b": 0.49, "at 3° from c": 1.3}, "electron_density_of_states_mass_mₑ": 2.1, "effective_density_of_conduction_states_at_300_K_per_cm3": 7.7e+19, "conduction_bottom_at": "near k = (0, 0.37, 0)", "distance_to_the_next_conduction_band_eV": 0.49, "hole_mass_mₑ": 0.59, "hole_masses_by_direction_mₑ": {"at 17° from a": 0.33, "at 17° from the normal to the ab plane": 0.8, "along b": 1.2}, "hole_density_of_states_mass_mₑ": 0.66, "effective_density_of_valence_states_at_300_K_per_cm3": 1.3e+19, "valence_top_at": "zone-boundary point k = (1, 0, −0.5)", "distance_to_the_next_valence_band_eV": 1.39}, "ground_state": {"method": "r²SCAN+rVV10", "program": "dft", "energy_above_hull_meV_per_atom": 68, "magnetic_order": "none"}, "notes_on_the_results": {"notes": ["The conduction band comes within 0.02 eV of its bottom at the zone-boundary point k = (0.5, 0.5, 0) too.", "The remaining notes are on the crystal's structure and ground state.", "The crystal lies 68 meV per atom above another structure of this formula, one from OQMD in space group I4/mcm.", "At its size, the gap in r²SCAN+rVV10 is typically 20 to 40% too narrow, by our tests, and can be under half the real one."]}, "run_times": {"this_property": ["r²SCAN+rVV10 single point with band energies, 5 runs (8 atoms, 48 k-points): from 13 s (bands at 267 k-points) to 26 s (bands at 320 k-points) on 16 vCPUs (Intel Xeon), summing to 87 s.", "r²SCAN+rVV10 single point with band energies (8 atoms, 48 k-points, bands at 1 k-point): 14 s on 4 vCPUs (Intel Xeon).", "BoltzTraP2, band interpolation and Boltzmann transport (8 atoms, 3 bands, 616 irreducible k-points): 6 s on 4 vCPUs (AMD EPYC).", "Together these used 25 vCPU-minutes."]}}